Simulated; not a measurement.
{"formula": "SrInBi", "space_group": "P3m1", "property": "Bader charges", "method": {"name": "r²SCAN+rVV10, with Bader's analysis of the density", "program": "our DFT code", "known_error": "In our tests on over 100 crystals, our DFT code's and VASP's mean charges of an element differed by 0.01 e in the median, and by about 0.3 e at most, in perchlorates, where our DFT code's match a calculation with all the electrons."}, "notes": ["A Bader charge is not an oxidation state: in a salt it's usually smaller, and in an alloy it also counts how the atoms share the space.", "Our own script averages the atoms' charges, and gives any maximum of the density on a bond between two like atoms of a non-metal or metalloid to those atoms.", "The values leave out spin–orbit coupling.", "The remaining notes are on the crystal's structure and ground state.", "Without spin–orbit coupling, the gap in r²SCAN+rVV10 of a compound of Pb, Bi or Po can be far wider than the real one, as it is in PbTe and Bi₂Te₃.", "With spin–orbit coupling a gap in r²SCAN+rVV10 is usually too narrow, so it needn't be nearer the real one than the gap without."], "values": {"mean_charges_e": {"Sr": 1.38, "In": -0.28, "Bi": -1.09}, "mean_basin_volumes_Å3": {"Sr": 22.1, "In": 34.9, "Bi": 46.2}}, "structure": {"cell": {"a": 4.722, "c": 5.347}, "sites": [["Sr", "1a", 0, 0, 0], ["In", "1b", "1/3", "2/3", 0.3737], ["Bi", "1c", "2/3", "1/3", 0.6214]], "relaxed_in": "r²SCAN+rVV10", "starting_structure": "a calculated one from the Alexandria database"}, "ground_state": {"method": "r²SCAN+rVV10", "program": "our DFT code", "energy_above_hull_meV_per_atom": 89, "magnetic_order": "none"}, "notes_on_the_results": {"notes": ["The remaining notes are on the crystal's structure and ground state.", "Another structure of this formula, one from Alexandria in space group Pnma, lies 73 meV per atom below the crystal."]}, "run_times": {"this_property": ["Our DFT code, r²SCAN+rVV10 single point with Bader charges (3 atoms, 448 k-points): 12 s on 4 vCPUs (Intel Xeon)."]}}